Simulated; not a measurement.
{"material": "amorphous La₀.₆Y₀.₄O₀.₉₁N₀.₃₉ on GaN", "family": "amorphous insulators on GaN and silicon carbide", "design": {"channel": "GaN", "host": "La", "guest": "Y", "share": 0.4, "nitrogen": 0.3}, "what": "one cell of amorphous La₀.₆Y₀.₄O₀.₉₁N₀.₃₉", "formula": "La24Y16N16O36", "method": "Quenched from the melt with the learned potential PET-MAD, which also gave the vibrations, and relaxed with its cell in r²SCAN (our DFT code). The gap with vibrations is from one snapshot, so its difference from the gap at rest is noisy. A gap is at Γ. It passes over one filled level for every 20 anions, and up to as many empty ones that are spread over fewer than ten atoms. The optical permittivity is from r²SCAN in VASP.", "check_against_measurements": {"summary": "Barriers for holes were compared with 18 photoemission values from three groups, mostly of simple oxides on GaN. A change of insulator within one group's values was 0.63 eV off, against 1.03 eV for predicting no change, but among the metal oxides alone it was hardly better than predicting no change. Barriers for electrons failed the same check (1.6 eV off, no better than no change), and oxynitrides, the interface's own dipole and the other properties are unchecked.", "properties": {"barrier for holes": {"bar": "missed, with an error in a change of 0.63 eV, where 0.5 was allowed and predicting no change gives 1.03", "least_change_taken_as_resolved": "0.65 eV"}}, "failed": {"barrier for electrons": "an error in a change of 1.63 eV, against a bar of 0.50 and 1.60 for predicting no change"}}, "known_limit": "Against 12 measured cases on GaN and SiC, ten of this method's conduction edges were within about 0.8 eV, as often high as low. MgO's was about 3 eV too low, and that of an oxide of Al and Ti 1.5 eV too high. So a change in the barrier for electrons between insulators was no better than predicting none.", "caveats": ["By our own rule, a cell is partly crystallised if its cations' strongest Bragg peak is over half a perfect crystal's. Glassy ones have 0.15 to 0.4 of it, and some lie between.", "The hybrid's gaps of these glasses can miss those of real films by about 2 eV either way. Silica's is 9.9 eV against a measured 8.9 (Afanas'ev and Stesmans, 2000), and MgO's barriers on GaN are 2.3 eV for holes and 0.1 for electrons, against a measured 1.2 and 2.8 (Supardan and colleagues, 2019)."], "quench_ps": 13.8, "partly_crystallised": false, "density_g_cm3": 5.482, "optical_permittivity_zz": 4.842, "gap_ev": {"r2scan": 2.359, "hse06": 3.064, "dielectric_dependent_pbe0": 3.48, "dielectric_dependent_pbe0_with_vibrations": 3.362}, "cations": {"La": {"anions_around": 5.708, "median_bond_angstrom": 2.46}, "Y": {"anions_around": 5.25, "median_bond_angstrom": 2.294}}, "largest_force_left_ev_angstrom": 0.235, "structure_from_learned_potential": {"lattice_angstrom": [[11.986, 0.0, 0.0], [0.0, 11.986, 0.0], [0.0, 0.0, 11.986]], "sites_fractional": [["Y", 0.7505, 0.1532, 0.7053], ["La", 0.4553, 0.0303, 0.1672], ["Y", 0.1323, 0.7539, 0.7309], ["N", 0.145, 0.1449, 0.8475], ["La", 0.5593, 0.269, 0.9344], ["Y", 0.4537, 0.4873, 0.4574], ["N", 0.9471, 0.7962, 0.7524], ["O", 0.7413, 0.3048, 0.9831], ["La", 0.2994, 0.0209, 0.8068], ["Y", 0.4922, 0.2039, 0.6398], ["La", 0.7517, 0.4913, 0.0496], ["La", 0.6431, 0.9779, 0.929], ["N", 0.3408, 0.5938, 0.3526], ["N", 0.7289, 0.2618, 0.2774], ["Y", 0.9666, 0.6414, 0.2437], ["La", 0.2218, 0.7495, 0.0049], ["O", 0.4008, 0.5738, 0.8143], ["La", 0.0597, 0.4844, 0.9934], ["N", 0.0237, 0.1435, 0.1337], ["O", 0.3412, 0.8164, 0.547], ["O", 0.4252, 0.1817, 0.2826], ["O", 0.5657, 0.8702, 0.0889], ["La", 0.8015, 0.4322, 0.362], ["Y", 0.1035, 0.4429, 0.5014], ["N", 0.1659, 0.5959, 0.6199], ["Y", 0.5471, 0.3197, 0.2611], ["La", 0.2588, 0.4536, 0.7501], ["O", 0.6497, 0.1228, 0.5589], ["N", 0.8862, 0.5229, 0.9107], ["Y", 0.7194, 0.1151, 0.3895], ["O", 0.8882, 0.0582, 0.3622], ["La", 0.9553, 0.9658, 0.5206], ["La", 0.8613, 0.4561, 0.7248], ["O", 0.0877, 0.8206, 0.4994], ["La", 0.9911, 0.9922, 0.8266], ["O", 0.5843, 0.5223, 0.9412], ["N", 0.163, 0.3434, 0.3401], ["La", 0.7938, 0.1786, 0.1077], ["O", 0.375, 0.8925, 0.2982], ["O", 0.7882, 0.9949, 0.7965], ["O", 0.6183, 0.9977, 0.3064], ["N", 0.1348, 0.9684, 0.6893], ["Y", 0.2067, 0.5098, 0.2596], ["La", 0.4969, 0.9272, 0.4558], ["O", 0.8106, 0.9804, 0.0696], ["O", 0.5829, 0.8178, 0.5821], ["N", 0.1115, 0.6424, 0.8903], ["O", 0.7585, 0.6041, 0.6586], ["O", 0.3379, 0.0755, 0.0023], ["Y", 0.2245, 0.6904, 0.4682], ["O", 0.2398, 0.3993, 0.9608], ["La", 0.4369, 0.7476, 0.7101], ["La", 0.2957, 0.222, 0.4322], ["O", 0.7374, 0.6934, 0.0641], ["O", 0.9213, 0.8157, 0.2206], ["O", 0.8959, 0.4781, 0.1851], ["O", 0.4885, 0.3661, 0.0961], ["O", 0.5815, 0.1257, 0.7993], ["O", 0.2837, 0.8233, 0.8284], ["La", 0.7433, 0.8149, 0.7026], ["La", 0.0214, 0.2048, 0.314], ["O", 0.0532, 0.8777, 0.9886], ["O", 0.584, 0.7671, 0.3347], ["Y", 0.98, 0.9582, 0.1312], ["La", 0.1935, 0.2008, 0.0212], ["La", 0.6626, 0.6663, 0.4732], ["La", 0.7223, 0.8431, 0.2098], ["N", 0.5889, 0.8039, 0.8333], ["La", 0.9493, 0.6697, 0.5283], ["O", 0.9242, 0.4488, 0.5362], ["O", 0.4522, 0.3416, 0.7664], ["O", 0.6022, 0.1252, 0.0583], ["Y", 0.4291, 0.7223, 0.2499], ["O", 0.1213, 0.0993, 0.4613], ["O", 0.7125, 0.3361, 0.7259], ["Y", 0.2261, 0.9585, 0.5335], ["N", 0.2002, 0.3272, 0.61], ["O", 0.4589, 0.3105, 0.491], ["N", 0.3942, 0.6607, 0.0746], ["Y", 0.5663, 0.7115, 0.99], ["N", 0.0862, 0.5939, 0.3766], ["La", 0.9212, 0.7199, 0.9277], ["N", 0.6098, 0.4808, 0.3595], ["N", 0.3611, 0.0784, 0.596], ["La", 0.5758, 0.4947, 0.7474], ["O", 0.8245, 0.8233, 0.5191], ["O", 0.5085, 0.5884, 0.5936], ["Y", 0.1121, 0.1742, 0.6619], ["O", 0.9293, 0.1307, 0.6548], ["O", 0.1143, 0.6113, 0.1286], ["Y", 0.4029, 0.4961, 0.9962], ["O", 0.8328, 0.6274, 0.3769]]}, "structure_after_r2scan": {"lattice_angstrom": [[11.67, 0.122, -0.056], [0.122, 12.163, -0.574], [-0.056, -0.574, 11.885]], "sites_fractional": [["Y", 0.7398, 0.1709, 0.7497], ["La", 0.4754, 0.0189, 0.192], ["Y", 0.1304, 0.7757, 0.7053], ["N", 0.1399, 0.1632, 0.8888], ["La", 0.4955, 0.2239, 0.9699], ["Y", 0.4092, 0.4823, 0.4389], ["N", 0.948, 0.8025, 0.7564], ["O", 0.7519, 0.2367, 0.9306], ["La", 0.2858, 0.0274, 0.8278], ["Y", 0.4714, 0.206, 0.6763], ["La", 0.7607, 0.4424, 0.9845], ["La", 0.6577, 0.9714, 0.9388], ["N", 0.3358, 0.6119, 0.3241], ["N", 0.7448, 0.2573, 0.2804], ["Y", 0.942, 0.6248, 0.1851], ["La", 0.2412, 0.7226, 0.97], ["O", 0.3918, 0.5843, 0.8232], ["La", 0.0858, 0.4481, 0.9129], ["N", 0.0208, 0.1302, 0.1705], ["O", 0.3317, 0.8337, 0.5559], ["O", 0.4774, 0.184, 0.3292], ["O", 0.592, 0.8664, 0.1096], ["La", 0.8043, 0.4396, 0.3322], ["Y", 0.1052, 0.467, 0.4573], ["N", 0.1764, 0.6147, 0.5723], ["Y", 0.5646, 0.3153, 0.2434], ["La", 0.2535, 0.4998, 0.7028], ["O", 0.6182, 0.125, 0.5815], ["N", 0.9024, 0.501, 0.867], ["Y", 0.6809, 0.1432, 0.4114], ["O", 0.8568, 0.082, 0.4194], ["La", 0.9302, 0.9862, 0.5595], ["La", 0.8903, 0.4333, 0.6725], ["O", 0.0788, 0.8409, 0.4997], ["La", 0.9766, 0.9936, 0.851], ["O", 0.6053, 0.5326, 0.911], ["N", 0.2404, 0.3746, 0.3556], ["La", 0.8152, 0.1782, 0.1033], ["O", 0.3731, 0.9038, 0.3137], ["O", 0.7806, 0.9898, 0.7796], ["O", 0.6242, 0.9897, 0.3338], ["N", 0.1221, 0.9765, 0.7063], ["Y", 0.2144, 0.5129, 0.2124], ["La", 0.5077, 0.9198, 0.4769], ["O", 0.8431, 0.9824, 0.0389], ["O", 0.5782, 0.7977, 0.5895], ["N", 0.133, 0.624, 0.8363], ["O", 0.8009, 0.5967, 0.5845], ["O", 0.3513, 0.1016, 0.0389], ["Y", 0.2216, 0.7169, 0.4392], ["O", 0.2669, 0.4014, 0.0505], ["La", 0.4417, 0.746, 0.7168], ["La", 0.3096, 0.2214, 0.4408], ["O", 0.7833, 0.6708, 0.0603], ["O", 0.9372, 0.8139, 0.2293], ["O", 0.8739, 0.4449, 0.1512], ["O", 0.5528, 0.3827, 0.0786], ["O", 0.5477, 0.108, 0.8184], ["O", 0.2853, 0.8307, 0.8205], ["La", 0.7526, 0.8023, 0.6968], ["La", 0.988, 0.1977, 0.3625], ["O", 0.0756, 0.8633, 0.9863], ["O", 0.5778, 0.7657, 0.3473], ["Y", 0.9973, 0.943, 0.1339], ["La", 0.1836, 0.2092, 0.072], ["La", 0.6384, 0.6375, 0.4655], ["La", 0.738, 0.8322, 0.2564], ["N", 0.6103, 0.7976, 0.8426], ["La", 0.9358, 0.6976, 0.4741], ["O", 0.9431, 0.3777, 0.46], ["O", 0.4556, 0.3436, 0.8211], ["O", 0.6053, 0.1222, 0.0914], ["Y", 0.4303, 0.7336, 0.2397], ["O", 0.1131, 0.1234, 0.4906], ["O", 0.7158, 0.3447, 0.7054], ["Y", 0.2146, 0.9778, 0.5476], ["N", 0.0946, 0.3804, 0.7086], ["O", 0.4044, 0.345, 0.5674], ["N", 0.4211, 0.6611, 0.0644], ["Y", 0.6034, 0.7051, 0.9946], ["N", 0.0644, 0.5869, 0.3344], ["La", 0.9432, 0.6956, 0.9125], ["N", 0.5845, 0.4577, 0.3697], ["N", 0.3188, 0.1126, 0.64], ["La", 0.5616, 0.4691, 0.7255], ["O", 0.8075, 0.8458, 0.5017], ["O", 0.4797, 0.581, 0.5891], ["Y", 0.1064, 0.1953, 0.701], ["O", 0.9218, 0.1504, 0.6969], ["O", 0.0974, 0.5993, 0.0778], ["Y", 0.4302, 0.4903, 0.9832], ["O", 0.8025, 0.6444, 0.3278]]}, "run_times": ["r²SCAN and HSE06 on the channel's crystal in our DFT code (4 atoms): 11 s on 16 vCPUs (Intel Xeon).", "melt, quench and vibrations of the glass with PET-MAD, 6 runs (92 atoms): 1,525 to 1,939 s each on 4 vCPUs (AMD EPYC).", "r²SCAN relaxation of the glass in our DFT code, 6 runs (92 atoms): 209 to 1,640 s each on 16 vCPUs (AMD EPYC, Intel Xeon).", "levels of the glass in our DFT code, once with HSE06 and twice with dielectric-dependent PBE0, 6 runs (92 atoms): 271 to 1,135 s each on 16 vCPUs (AMD EPYC, Intel Xeon).", "melt and quench of the insulator on the channel with PET-MAD, 10 runs (275 atoms): 902 to 1,723 s each on 16 vCPUs (AMD EPYC).", "r²SCAN relaxation of the stack in our DFT code, 10 runs (365 atoms): 651 to 1,930 s each on 16 vCPUs (AMD EPYC, Intel Xeon)."]}